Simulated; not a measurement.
{"fragment": "Zr(CH3O)(CH3)", "formula": "ZrC2H6O", "face": "ZrSi₂(021)", "about": "Part of a network of reactions for the thermal atomic layer deposition of ZrSi2 on itself. The slab was cut from the crystal at rev-vdW-DF2's lattice (a = 3.698, b = 14.789, c = 3.674 Å), and is 8.9 Å thick, with its lowest 56% of atoms held and Si outermost. In rev-vdW-DF2 it had the lowest surface energy, by only 2.8%, of 36 endings of 9 low-index faces that aren't polar, each in its smallest cell, at chemical potentials midway between those of the film's equilibria with its two neighbouring solids. In rev-vdW-DF2's tests of this slab with Cl, CO and an adatom, a finer k-mesh than the energies' moved an energy of adsorption by up to 0.02 eV (1.3%), a wider cell (where the site was the same) by 0.03 eV (2.3%), and more held layers by 0.10 eV (7.1%), where the percentages are of those energies' mean size. By rev-vdW-DF2's static energies this ending would take up more Si even at the film's Si-poor limit, so a lone fragment here binds to a face that would probably be partly covered.", "method": "Plane-wave PAW DFT. rev-vdW-DF2 made the structures and vibrations, from starts that learned potentials proposed, and r²SCAN+rVV10, optB88-vdW and RPBE are single points on those structures. optB88-vdW is close kin to rev-vdW-DF2, so their agreement shows little, and RPBE has no dispersion, so it binds large fragments too weakly. A star marks what is adsorbed. Each fragment is alone in its cell on a clean face, where a film that grows is crowded and rough. Energies are electronic, with no zero-point energy unless they say so. The slab is Zr18Si36, with its lowest 30 atoms held, in a cell of 0.92 nm² by 27.5 Å, with a dipole correction. Its k-mesh is 2×2 shifted for structures and 3×3 for energies, which are extrapolated from a Gaussian smearing of 0.2 eV. Each energy had a search for lower electronic states. rev-vdW-DF2's also tested for a magnet, and the other methods have spin only where it found one. Free molecules and solids were relaxed in rev-vdW-DF2 too, in cells and meshes of their own, and each method has one cutoff for them and the slab. Atoms count as bonded within 1.22 times the sum of their covalent radii plus 0.1 Å, and hollows of different stacking aren't told apart. Wavenumbers are with the slab held still, so by the reduced mass the stretch of a bond to one of its atoms is too low, by up to about half where that atom is much the lighter.", "search": "The learned potential PET-MAD relaxed 112 starts, which were made by docking it at random sites. It then tried 64 changes to the lowest. Another learned potential relaxed 144 more starts. DFT relaxed 5 of the proposed structures.", "known_errors": ["Against 9 binding energies of H, O and small molecules on Ru, Rh and Ir, derived from measurements, the mean absolute error was 0.33 eV (29% of the mean size) in rev-vdW-DF2, 0.49 (43%) in r²SCAN+rVV10, 0.33 (29%) in optB88-vdW and 0.29 (25%) in RPBE. In rev-vdW-DF2, all of them were too strong. RPBE's error is mostly that of NH₃ and two alkanes, which it binds too weakly or not at all. In rev-vdW-DF2, 7 differences between them of over 0.2 eV (0.61 on average) were 25% off, and 100% had the right sign. So rev-vdW-DF2 missed our pass mark (0.2 eV and 25%, with differences under 50% off and 85% right in sign). Trends between faces are barely tested. No measured case had a halogen, a precursor or a large ligand, or was on Mo or a compound.", "In all 26 whole reactions that were checked against tabulated enthalpies (of metal halides, carbonyls and RuO₄), all four methods put the way from the gaseous precursor to the film too far uphill, by a mean 1.6 to 1.9 eV a molecule (47% to 57% of the mean size). Their spread doesn't show this error, and how it's shared among the steps is unknown.", "A random 75 early fragments were searched again, about three times as hard and from another seed. In rev-vdW-DF2 that found a state over 0.1 eV lower (3% of a mean formation energy) in 6 of them, by at most 0.8 eV. The larger ones among them had had about 50 to 65 starts on PET-MAD, where later ones have 112."], "first_starts_that_became_something_else_on_PET-MAD": {"Zr(CH3O)* + CH3*": 1}, "formation_energy_eV": {"reaction": "Zr(solid) + 2 CH4(g) + H2O(g) → Zr(CH3O)(CH3)* + 2 H2(g)", "rev-vdW-DF2": -0.94, "r²SCAN+rVV10": -1.03, "optB88-vdW": -1.02, "RPBE": -0.06, "range": "0.97 eV, 127% of their mean size (0.09 eV without RPBE)", "signs": "agree"}, "in_rev-vdW-DF2": {"bonded": "Zr to 3 Si and 3 Zr; C to 1 Zr", "bonds_to_the_slab_Å": {"Zr1–Si(s)": [2.6, 2.7, 2.98], "Zr1–Zr(s)": [3.23, 3.44, 3.73], "C2–Zr(s)": [2.71]}, "own_bonds_Å": {"Zr1–C2": 2.26, "Zr1–O10": 1.92, "C6–O10": 1.41}, "bader_charge_e": 0.61, "bader_charges_e": {"Zr1": 1.76, "C2": -0.58, "C6": 0.53, "O10": -1.15}, "work_function_eV": {"clean": 4.95, "with_it": 4.19}, "d_band_centre_of_the_bonded_atoms_when_clean_eV": 1.3, "largest_move_of_a_slab_atom_Å": 0.23, "wavenumbers_cm-1": "21 42 63 83 131 132 147 191 204 238 275 365 478 503 547 1114 1130 1136 1144 1339 1357 1421 1434 1435 2811 2904 2905 2931 2971 2980", "poses_and_their_eV_above_it_on_the_structures_mesh": [["Zr to 3 Si and 3 Zr; C to 1 Zr", 0.0], ["Zr to 4 Si and 2 Zr; C to 1 Si", 0.07], ["Zr to 3 Si and 3 Zr; C to 1 Zr", 0.09]], "structure_Å": "Zr1 0.00 0.00 1.02; C2 -2.10 -0.46 1.72; H3 -1.78 -1.35 2.29; H4 -2.08 0.43 2.40; H5 -3.17 -0.61 1.50; C6 2.14 -0.86 3.36; H7 3.05 -0.29 3.10; H8 1.90 -0.69 4.43; H9 2.34 -1.93 3.21; O10 1.06 -0.45 2.56; Si(s) 0.15 0.00 -1.95; Zr(s) 2.46 -1.54 -1.31; Zr(s) -2.50 -0.47 -0.96; Zr(s) -0.40 2.65 -1.13; Si(s) -0.16 -2.11 -0.49; Si(s) 1.92 1.20 -0.45"}, "run_times": ["a search for a fragment's poses with the learned potential PET-MAD (64 atoms): 374 s on 16 vCPUs (AMD EPYC).", "relaxations with a learned potential, and not DFT (64 atoms): 30 s on one shared H100.", "rev-vdW-DF2 relaxation of a slab, 6 runs (54 to 64 atoms): 18 to 218 s each on 16 vCPUs (AMD EPYC, Intel Xeon).", "rev-vdW-DF2 single point on a slab, with a search for lower electronic states, 4 runs (54 to 64 atoms): 10 to 333 s each on 16 vCPUs (AMD EPYC, Intel Xeon).", "r²SCAN+rVV10 single point on a slab, with a search for lower electronic states, 2 runs (54 to 64 atoms): 61 to 227 s each on 16 vCPUs (AMD EPYC, Intel Xeon).", "optB88-vdW single point on a slab, with a search for lower electronic states, 2 runs (54 to 64 atoms): 75 to 104 s each on 16 vCPUs (Intel Xeon).", "RPBE single point on a slab, with a search for lower electronic states, 2 runs (54 to 64 atoms): 19 to 42 s each on 16 vCPUs (AMD EPYC, Intel Xeon).", "rev-vdW-DF2 force constants of an adsorbate by finite differences in the DFT code, 2 runs (64 atoms): 281 to 388 s each on 16 vCPUs (AMD EPYC)."]}